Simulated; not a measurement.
{"formula": "MnP2O6", "space_group": "C2/c", "property": "magnetic ordering temperature, exchange couplings and magnons", "method": {"name": "r²SCAN+U (U = 1.7 eV on Mn) fit to collinear orders' energies, with a classical Monte Carlo", "program": "The DFT code and UppASD 6.0.2", "known_error": "On oxides and fluorides with a U it was mostly too low, and came within a quarter of the measured ordering temperature for 7 of 9 in our first test but only 1 of 11 in a second, where it gave 0.1 to 2 times the measured one, and it was far too high for a ferromagnetic iodide."}, "notes": ["The couplings are from the energies of collinear orders, with the relaxed crystal held. 15 runs were made, in cells of up to 36 atoms. The k-meshes have 24 to 45 points.", "The magnons are from linear spin-wave theory without anisotropy.", "The Curie–Weiss temperature is much rougher than an ordering temperature, and can have the wrong sign where couplings compete.", "A coupling's neighbours are the number of such pairs that an atom of its first site has, on average.", "With the same couplings, quantum spins S would have mean-field and Curie–Weiss temperatures (S + 1)/S times as large as these classical ones.", "With a U the couplings and magnons may still be too strong. Classical spins order too low, which can hide that in the temperature.", "The remaining notes are on the crystal's structure and ground state.", "A crystal with this formula and space group has been made, but this one began from another, predicted structure, and needn't have the same arrangement of atoms.", "In our tests on oxides of divalent Mn or Ni, the gap in r²SCAN with a U was mostly too narrow, by up to 1.8 eV.", "r²SCAN+U can choose the wrong magnetic order, or give one to a crystal that really has none."], "values": {"neel_temperature_K": 9.7, "mean_field_temperature_K": 13, "curie_weiss_temperature_K": -5.2, "model_keeps_the_order": true, "magnon_bandwidth_meV": 1.8, "fastest_magnon_speed_km_per_s": 0.69, "slowest_magnon_speed_km_per_s": 0.28, "mean_spins_with_what_they_induce_μB": {"Mn": 5.0}, "chief_couplings": [{"pair": "Mn–Mn", "distance_Å": 3.35, "neighbours": 2, "spins": "parallel", "J_meV": 0.56}, {"pair": "Mn–Mn", "distance_Å": 4.98, "neighbours": 2, "spins": "parallel", "J_meV": -0.02}, {"pair": "Mn–Mn", "distance_Å": 5.43, "neighbours": 2, "spins": "opposed", "J_meV": -0.44}, {"pair": "Mn–Mn", "distance_Å": 6.63, "neighbours": 2, "spins": "opposed", "J_meV": -0.01}, {"pair": "Mn–Mn", "distance_Å": 6.78, "neighbours": 4, "spins": "opposed", "J_meV": -0.37}, {"pair": "Mn–Mn", "distance_Å": 7.35, "neighbours": 2, "spins": "parallel", "J_meV": -0.02}]}, "structure": {"cell": {"a": 10.005, "b": 9.15, "c": 4.985, "beta": 106.95}, "sites": [["Mn", "4e", 0, 0.122, 0.25], ["P", "8f", 0.2146, 0.4128, 0.2371], ["O", "8f", 0.1293, 0.0707, 0.6691], ["O", "8f", 0.1508, 0.4964, 0.4551], ["O", "8f", 0.1531, 0.2643, 0.1956]], "relaxed_in": "r²SCAN+U (U = 1.7 eV on Mn)", "starting_structure": "a calculated one from the Alexandria database"}, "ground_state": {"method": "r²SCAN+U", "program": "dft", "energy_above_hull_meV_per_atom": 0, "magnetic_order": "antiferromagnetic"}, "notes_on_the_results": {"notes": ["They are fitted to E = −Σ J e·e over pairs of unit vectors, so a positive J favours parallel spins. There are 6 couplings, out to 7.4 Å, which take in those of longer bonds. The fit misses the energies by 0.00 meV per spin, where those energies span 2.5 meV per spin.", "All of one atom's couplings add up to: Mn +3.41 meV. In such a sum each counts as positive where it favours this order. In the model, parallel spins lie 2.4 meV per spin above this order, with the structure held.", "In the model this order is stable against every small turn, so no spiral, canting or other order lies lower."]}, "run_times": {"this_property": ["r²SCAN+U single point, 13 runs (36 atoms, spin-polarised): from 8 s (24 k-points) to 19 s (30 k-points) on 16 vCPUs (AMD EPYC), summing to 2.5 min.", "r²SCAN+U single point, 2 runs (18 atoms, 45 k-points, spin-polarised): 14 to 18 s each on 4 vCPUs (AMD EPYC).", "UppASD, classical Heisenberg Monte Carlo temperature scan with the model's ground state and spin waves (4 spins and 28 couplings per cell, supercells of some thousands of spins): 15 s on 16 vCPUs (Intel Xeon).", "Together these used 46 vCPU-minutes."]}}